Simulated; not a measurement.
{"formula": "BaSc2Bi2S", "space_group": "P4/mmm", "property": "surface energy and work function", "of": {"face": "(1 0 0)", "termination": "half a plane of BaScS, with ScBi2 at 2.45 Å beneath it as cut"}, "method": {"name": "r²SCAN+rVV10 on a slab", "program": "dft", "known_error": "In our r²SCAN tests, work functions were 0.2 eV too low on average and up to 0.7 (37 faces of 16 crystals), and five elements' mean surface energies within 21% of measurement; compounds' are untested."}, "notes": ["The surface stress is rough: in our test on one face of a metal, it went from 0.8 to 1.9 N/m with the mesh and the thickness.", "The cut leaves half of one plane on each side, and a face that ends in a whole plane can have very different values.", "The slab is bare and stoichiometric. A learned potential (PET-OMat) chose its cut and starting positions, from which r²SCAN+rVV10 relaxed it. A reconstruction may have been missed, and no other thickness was tried.", "The values leave out spin–orbit coupling."], "values": {"surface_energy_J_per_m2": 0.84, "work_function_eV": 2.57, "tensile_surface_stress_averaged_over_directions_N_per_m": 0.6, "outer_atoms_move_out_from_slab_middle_A": {"Ba": -0.58, "Sc": -0.47, "S": 0.04}}, "structure": {"cell": {"a": 4.905, "c": 7.188}, "sites": [["Ba", "1a", 0, 0, 0], ["Sc", "2e", 0, 0.5, 0.5], ["Bi", "2h", 0.5, 0.5, 0.233], ["S", "1b", 0, 0, 0.5]], "relaxed_in": "r²SCAN+rVV10", "starting_structure": "a calculated one from the Alexandria database", "slab": {"atoms": 36, "thickness_A": 14.7, "surface_cell": {"a": 4.91, "b": 14.38, "gamma": 90.0}}}, "ground_state": {"method": "r²SCAN+rVV10", "program": "dft", "energy_above_hull_meV_per_atom": 11, "magnetic_order": "none"}, "notes_on_the_results": {"notes": ["The cut breaks 11.3 Ba–Bi (3.85 Å), 5.7 Sc–Bi (3.11 Å), 5.7 Sc–Sc (3.47 Å), 2.8 Ba–S (3.59 Å) and 2.8 Sc–S (2.45 Å) bonds per nm², for the two new faces together.", "Another cut of this face gives 0.79 J/m²."]}, "run_times": {"this_property": ["The learned potential PET-OMat, first guess at the structure, which DFT may not use (6 atoms): 5 s on 4 vCPUs (AMD EPYC).", "The learned potential PET-OMat, screening and relaxations of candidate slabs, 3 runs (at most 112 atoms): from 59 s (1 face) to 2.7 min (12 faces) on 16 vCPUs (AMD EPYC), summing to 4.8 min.", "r²SCAN+rVV10 relaxation in a fixed cell, 5 runs (cell with vacuum): from 23 s (36 atoms, 24 k-points, 5 steps) to 3.3 min (48 atoms, 24 k-points, 7 steps) on 16 vCPUs, summing to 8.4 min.", "r²SCAN+rVV10 single point, 9 runs: from 8 s (6 atoms, 1,344 k-points) to 2.0 min (36 atoms, 48 k-points, cell with vacuum) on 16 vCPUs, summing to 8.1 min.", "Together these used 5.7 vCPU-hours.", "These runs were for 5 cuts of its faces together."]}}